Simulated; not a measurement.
{"formula": "CuP2O6", "space_group": "C2/c", "property": "a calculation that gave no result", "of": {"calculation": "magnetocrystalline anisotropy", "settings": {"functional": "r2SCAN", "self-consistent": false}}, "method": {"name": "magnetocrystalline anisotropy, for the crystal as relaxed in r²SCAN+U (U = 3 eV on Cu)", "program": "dft"}, "notes": ["The remaining notes are on the crystal's structure and ground state.", "A crystal with this formula and space group has been made, but this one began from another, predicted structure, and needn't have the same arrangement of atoms.", "In our tests on ten oxides and oxychlorides of divalent Cu, the gap in r²SCAN with a U missed measured ones by 0.4 eV on average, and was from 1.0 too narrow to 0.4 too wide.", "r²SCAN+U can choose the wrong magnetic order, or give one to a crystal that really has none."], "structure": {"cell": {"a": 10.629, "b": 11.348, "c": 4.659, "beta": 112.87}, "sites": [["Cu", "4e", 0, 0.2084, 0.25], ["P", "8f", 0.213, 0.4224, 0.5229], ["O", "8f", 0.1247, 0.3204, 0.5209], ["O", "8f", 0.1364, 0.0897, 0.3183], ["O", "8f", 0.168, 0.4658, 0.1719]], "relaxed_in": "r²SCAN+U (U = 3 eV on Cu)", "starting_structure": "a calculated one from the Alexandria database"}, "ground_state": {"method": "r²SCAN+U", "program": "dft", "energy_above_hull_meV_per_atom": 35, "magnetic_order": "antiferromagnetic"}, "notes_on_the_results": {"notes": ["The anisotropy is not settled, since second variation couldn't be solved, and self-consistent runs alone aren't made for an order of so low a symmetry. The finest k-mesh has 36 points, with a smearing of 0.05 eV.", "The remaining notes are on the crystal's structure and ground state.", "The crystal lies 35 meV per atom above another structure of this formula, a measured one (COD 1007060) in space group C2/c too but with its atoms arranged differently."]}, "run_times": {"this_calculation": ["r²SCAN single point with force-theorem magnetic anisotropy, stopped by an error (18 atoms, 36 k-points, spin-polarised): 39 s on 16 vCPUs (AMD EPYC).", "r²SCAN single point (18 atoms, 36 k-points, spin-polarised): 51 s on 4 vCPUs (AMD EPYC).", "pymatgen, Ewald sums of magnetic dipoles: 1 s on 4 vCPUs (AMD EPYC).", "Together these used 14 vCPU-minutes."]}}